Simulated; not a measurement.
{"material": "amorphous Si₃N₄", "defect": "S in place of N", "method": "These results are calculated by density functional theory, in the hybrid HSE06 unless a key names another functional. The film is modelled by 6 periodic cells, with no surface, which were chosen from 32 for a low energy, a wide gap and few dangling bonds. First learned NEP potentials quenched them from the melt at about 20 K/ps and a chosen density, with springs against gas molecules, and the learned PET-MAD-S 1.6 annealed those. r²SCAN then aged each by keeping whichever of over 100 local disturbances lowered it, and r²SCAN+rVV10 relaxed it to zero stress. Plain r²SCAN then relaxed its atoms once more. Each site is a random N atom of a cell. The film only relaxes about the defect, and isn't melted or annealed with it, so an impurity that was there during growth may be bonded otherwise. Our plane-wave PAW DFT code relaxed each charge at fixed volume and spin, first in r²SCAN (500 eV) from distorted starts and from the neighbouring charges' structures, and then in HSE06 (450 eV) from the best of those, at Γ. Spin–orbit coupling and zero-point motion are left out. Charged cells have Kumagai and Oba's correction, and vertical levels that of Gake et al., both in our own code, with the film's dielectric constants from perturbation theory in r²SCAN, at Γ in one to three of its cells.", "known_error": "In our tests, mostly on vacancies, H and main-group guests in oxides and nitrides, a site's thermodynamic level in HSE06 moved by 0.05 eV in VASP at the same structures (root mean square), by 0.2 in a cell four times as large, and by 0.2 with 60% more starts, which moved a mean of six sites by 0.1. Most hardly moved, and a few by 1 eV or more. Those starts moved HSE06's vertical levels by 0.4 eV, and formation energies in both HSE06 and r²SCAN by 0.2, apart from two sites in Si₃N₄. Where we compared them, HSE06's gaps of such cells lay from about 1.5 eV under measured ones (SiO₂ and AlN) to about 1 over (Nb₂O₅), so whether a level near an edge is in a real film's gap isn't settled.", "check_against_measurements": "We found no measured level of an identified defect in an amorphous nitride. In HSE06, eleven vertical levels in amorphous oxides were 0.9 eV from measured absorption, photoemission and detrapping energies (root mean square), which misses our bar of 0.6, though an absorption also has the attraction that these leave out. The error in a change was 1.2 eV, against 2.1 for predicting none. HSE06's thermodynamic levels in two silicate glasses failed against redox potentials in melts: under 80% of pairs were in order, and changes were worse than predicting none. A melt compensates each charge and these cells don't, and the errors follow the defect's charge, by about 1 eV for each unit.", "warnings": ["Some of these results are doubtful; see the notes after them."], "definitions": "A level is the Fermi level at which two relaxed charges are equal in energy, whatever barrier lies between them. A vertical level keeps the atoms of its first charge, and has no attraction between electron and hole. Each method's edges are its own highest filled and lowest empty levels of the same cell with nothing added. They can be tail states, and they and the film's own traps can lie on the miscoordinated atoms that a fast quench leaves. U is the level at which a charge gains an electron less that at which it loses one. It is given only at sites where every carrier is on or beside the defect, so its mean needn't be the difference of the mean levels. A carrier counts as spread if under about half of it lies in a sphere of 15 atoms' volume. So small a cell can't hold a shallow, hydrogen-like state. A state with no unpaired electron is spin-restricted. Each method has its own state of each charge, which is the lowest that it found, except that one with a spread carrier has to be 0.7 eV lower to count, and one with a carrier trapped elsewhere 0.5 eV. Charges that weren't tried can be lower, as the film itself can trap further carriers. A bond is any contact within 0.45 Å of the covalent radii's sum that no third atom bridges at over 80°. Formation energies have the Fermi level at the method's own valence edge, and exchange atoms with orthorhombic S₈ and N₂ molecules. They leave out what the glass itself gained, where undoing the defect shows a gain. An atom's spin or share is that in its Voronoi cell.", "charges_tried": ["+2", "+1", "0", "−1"], "site": "2 of 6", "place_angstrom": [4.89, 9.41, 8.45], "bonds_of_the_N_that_was_there_in_r2scan": "Si at 1.69, Si at 1.75, Si at 1.79 Å", "the_host_cells_atoms_by_number_of_bonds_in_r2scan": {"N": {"2": 1, "3": 60, "4": 3}, "Si": {"4": 46, "5": 2}}, "structure_before_relaxing_made_from_the_r2scan_host": {"lattice_angstrom": [[10.619, -0.158, -0.106], [-0.158, 10.69, -0.141], [-0.106, -0.141, 10.479]], "positions_angstrom": {"N1": [0.55, 4.46, 7.62], "N2": [4.6, 6.64, 1.6], "N3": [0.06, 0.04, 9.48], "N4": [8.17, 7.61, 5.54], "N5": [5.01, 1.41, 7.91], "N6": [9.99, 6.92, 7.73], "N7": [3.79, 0.19, 2.84], "N8": [1.54, 6.43, 2.78], "N9": [5.34, 2.45, 2.53], "N10": [9.63, 4.79, 9.61], "N11": [8.57, 9.39, 0.23], "N12": [2.85, 2.61, 3.83], "N13": [8.96, 4.4, 1.33], "N14": [6.06, 8.9, 1.23], "N15": [9.39, 5.34, 3.94], "N16": [0.97, 1.73, 7.36], "N17": [8.9, 1.53, 7.37], "N18": [7.3, 2.91, 9.3], "N19": [1.65, 4.62, 5.12], "N20": [2.07, 8.1, 8.61], "N21": [0.48, 9.07, 1.73], "N22": [0.34, 3.34, 2.8], "N23": [2.88, 5.61, 7.9], "N24": [4.03, 3.67, 6.18], "N25": [1.42, 6.94, 6.08], "N26": [4.28, 9.87, 5.14], "N27": [3.47, 9.45, 0.34], "N28": [5.15, 1.53, 4.97], "N29": [1.36, 10.52, 4.1], "N30": [-0.05, 8.21, 4.43], "N31": [8.09, 2.64, 3.16], "N32": [10.11, 2.69, 4.92], "N33": [9.4, 1.93, 0.3], "N34": [3.03, 3.09, 8.62], "N35": [6.72, 2.96, 6.47], "N36": [8.3, 8.12, 2.8], "N37": [1.63, 1.11, 1.49], "N38": [6.93, 7.29, 7.66], "N39": [3.98, 5.3, 3.74], "N40": [2.85, 8.22, 4.15], "N41": [4.43, 7.19, 9.51], "N42": [5.58, 4.73, 8.1], "N43": [5.77, 7.71, 4.06], "N44": [2.2, 6.57, 0.4], "N45": [4.1, 1.62, 0.25], "N46": [9.72, 0.06, 5.54], "N47": [6.36, 5.55, 5.37], "N48": [7.35, 0.08, 9.34], "N49": [6.81, -0.2, 6.52], "N50": [6.74, 5.3, 2.7], "N51": [0.83, 9.57, 6.78], "N52": [9.88, 0.44, 2.74], "N53": [7.0, 0.95, 1.13], "N54": [2.98, 3.95, 1.55], "N55": [4.83, 7.48, 6.45], "N56": [7.17, 5.92, -0.07], "N57": [9.87, 6.99, 0.83], "N58": [8.34, 4.55, 7.32], "N59": [5.41, 4.22, 0.36], "N60": [8.78, 9.35, 7.65], "N61": [2.68, 0.18, 8.81], "N62": [6.59, 10.54, 3.47], "N63": [0.72, 2.88, 10.04], "Si64": [0.19, 9.79, 5.16], "Si65": [4.62, 8.1, 0.63], "Si66": [0.58, 10.62, 2.52], "Si67": [3.36, 0.32, 1.18], "Si68": [1.91, 2.86, 2.38], "Si69": [5.16, 2.37, 6.41], "Si70": [6.01, 0.01, 8.06], "Si71": [3.22, 4.07, 4.69], "Si72": [8.54, 7.73, 7.23], "Si73": [5.89, 0.03, 5.09], "Si74": [6.84, 1.52, 2.72], "Si75": [4.31, 8.19, 5.04], "Si76": [7.69, 1.59, 10.31], "Si77": [8.51, -0.06, 6.72], "Si78": [5.98, 5.63, 1.19], "Si79": [5.6, 5.83, 3.87], "Si80": [3.21, 9.35, 9.07], "Si81": [0.13, 4.29, 4.31], "Si82": [1.45, 7.29, 4.33], "Si83": [6.7, 8.83, 2.92], "Si84": [3.69, 1.57, 9.02], "Si85": [9.71, 1.98, 3.33], "Si86": [8.93, 9.93, 9.21], "Si87": [9.95, 3.58, 0.15], "Si88": [8.23, 4.39, 2.87], "Si89": [1.65, 5.39, 6.66], "Si90": [4.47, 3.08, 1.15], "Si91": [3.94, 4.32, 7.79], "Si92": [1.3, 3.11, 8.44], "Si93": [10.22, 1.64, 6.21], "Si94": [6.99, 10.07, 0.37], "Si95": [4.25, 1.71, 3.57], "Si96": [9.39, 8.5, 1.46], "Si97": [3.05, 5.73, 2.02], "Si98": [9.09, 7.19, 4.14], "Si99": [6.51, 7.19, 5.89], "Si100": [0.37, 1.46, 0.15], "Si101": [1.14, 0.17, 8.07], "Si102": [8.85, 5.76, 0.32], "Si103": [7.93, 2.86, 7.65], "Si104": [2.77, 6.66, 9.3], "Si105": [0.94, 7.31, 1.36], "Si106": [5.31, 7.75, 8.09], "Si107": [6.71, 4.64, 6.7], "Si108": [2.96, 9.94, 4.0], "Si109": [6.38, 4.36, 9.57], "Si110": [0.9, 7.96, 7.35], "Si111": [9.78, 5.19, 8.0], "S112": [4.89, 9.41, 8.45]}}, "gap_in_hse06_ev": 4.48, "gap_in_r2scan_ev": 3.59, "levels": [{"charges": "+2/+1", "above_valence_edge_in_hse06_ev": 0.3, "below_conduction_edge_in_hse06_ev": 4.17, "above_valence_edge_in_r2scan_ev": -0.2, "notes_on_hse06": ["Here a carrier lies mainly on the film's atoms beyond the defect's first neighbours at charge +2, in a trap that the film has anyway or that the defect made."]}, {"charges": "+1/0", "above_valence_edge_in_hse06_ev": 3.2, "below_conduction_edge_in_hse06_ev": 1.28, "above_valence_edge_in_r2scan_ev": 2.54, "notes_on_hse06": ["Here the spin changes on the atoms beside the S, and hardly on the S itself."]}, {"charges": "0/−1", "above_valence_edge_in_hse06_ev": 3.57, "below_conduction_edge_in_hse06_ev": 0.9, "above_valence_edge_in_r2scan_ev": 3.04, "notes_on_hse06": ["Here the spin changes on the atoms beside the S, and hardly on the S itself."]}], "vertical_levels": [{"from_charge": "+1", "to_charge": "0", "above_valence_edge_in_hse06_ev": 4.11, "below_conduction_edge_in_hse06_ev": 0.36}, {"from_charge": "0", "to_charge": "+1", "above_valence_edge_in_hse06_ev": 2.0, "below_conduction_edge_in_hse06_ev": 2.47}, {"from_charge": "0", "to_charge": "−1", "above_valence_edge_in_hse06_ev": 4.44, "below_conduction_edge_in_hse06_ev": 0.04}], "u_by_charge_in_hse06_ev": {"0": 0.37}, "states_in_hse06": [{"charge": "+2", "unpaired_electrons": 1, "carriers": "some trapped elsewhere in the film", "lowest_of_the_charges_tried_at_fermi_levels": "below 0.30 eV", "formation_energy_in_r2scan_ev": 1.54, "correction_included_in_hse06_ev": 0.88, "bonds_of_the_added_S": "Si at 2.06, Si at 2.27, Si at 2.43 Å", "atoms_with_most_spin": [{"atom": "N52", "spin": 0.74, "from_the_added_atom_angstrom": 6.3, "bonds": "Si at 1.71, Si at 1.72 Å"}], "unpaired_electrons_tried_in_either_method": [1], "starts": {"HSE06": 2, "r²SCAN": 11}, "largest_force_ev_per_angstrom": 0.01, "relaxed_positions_of_atoms_that_moved_over_0.15_angstrom": {"N27": [3.38, 9.4, 0.44], "N33": [9.47, 1.91, 0.5], "N38": [7.05, 7.0, 7.59], "N42": [5.56, 4.96, 8.12], "N48": [7.58, 0.29, 9.24], "N49": [6.88, -0.06, 6.47], "Si70": [6.26, 0.31, 8.03], "Si80": [3.01, 9.32, 9.22], "Si94": [6.84, 10.03, 0.24], "Si106": [5.4, 6.86, 8.11], "Si107": [6.84, 4.76, 6.69], "S112": [5.25, 9.4, 8.86]}}, {"charge": "+1", "unpaired_electrons": 0, "lowest_of_the_charges_tried_at_fermi_levels": "above 0.30 eV and below 3.20 eV", "formation_energy_in_r2scan_ev": 1.34, "correction_included_in_hse06_ev": 0.32, "bonds_of_the_added_S": "Si at 2.06, Si at 2.25, Si at 2.46 Å", "unpaired_electrons_tried_in_either_method": [0], "starts": {"HSE06": 1, "r²SCAN": 8}, "largest_force_ev_per_angstrom": 0.034, "relaxed_positions_of_atoms_that_moved_over_0.15_angstrom": {"N27": [3.37, 9.4, 0.44], "N38": [7.05, 7.0, 7.58], "N42": [5.55, 4.97, 8.11], "N48": [7.55, 0.27, 9.24], "Si70": [6.23, 0.29, 8.02], "Si80": [3.0, 9.32, 9.22], "Si94": [6.85, 10.03, 0.24], "Si106": [5.39, 6.86, 8.11], "Si107": [6.83, 4.76, 6.69], "S112": [5.22, 9.38, 8.85]}}, {"charge": "0", "unpaired_electrons": 1, "carriers": "on or beside the defect", "lowest_of_the_charges_tried_at_fermi_levels": "above 3.20 eV and below 3.57 eV", "formation_energy_in_r2scan_ev": 3.87, "bonds_of_the_added_S": "Si at 2.06, Si at 2.20, Si at 2.45 Å", "atoms_with_most_spin": [{"atom": "Si80", "spin": 0.42, "from_the_added_atom_angstrom": 2.4, "bonds": "N at 1.74, N at 1.75, N at 1.79, S at 2.45 Å"}, {"atom": "S112", "spin": 0.14}], "unpaired_electrons_tried_in_either_method": [1], "starts": {"HSE06": 1, "r²SCAN": 16}, "largest_force_ev_per_angstrom": 0.015, "relaxed_positions_of_atoms_that_moved_over_0.15_angstrom": {"N17": [8.95, 1.62, 7.22], "N20": [1.84, 8.0, 8.76], "N35": [6.65, 3.08, 6.59], "N38": [7.03, 6.98, 7.58], "N41": [4.34, 7.08, 9.56], "N42": [5.53, 4.99, 8.13], "N48": [7.7, 0.43, 9.13], "Si70": [6.3, 0.28, 8.06], "Si80": [3.03, 9.24, 9.09], "Si94": [6.85, 9.97, 0.29], "Si106": [5.37, 6.91, 8.13], "Si107": [6.8, 4.77, 6.72], "S112": [5.47, 9.37, 9.04]}}, {"charge": "−1", "unpaired_electrons": 0, "carriers": "on or beside the defect", "lowest_of_the_charges_tried_at_fermi_levels": "above 3.57 eV", "formation_energy_in_r2scan_ev": 6.91, "correction_included_in_hse06_ev": 0.08, "bonds_of_the_added_S": "Si at 2.21, Si at 2.23, Si at 2.43 Å", "shortest_new_or_shortened_unbridged_contacts_between_the_films_cations": ["Si70–Si103 at 2.26 Å"], "other_minima": [{"uncorrected_energy_over_this_in_hse06_ev": 0.05, "unpaired_electrons": 0}, {"uncorrected_energy_over_this_in_hse06_ev": 0.38, "unpaired_electrons": 2, "carriers": "some trapped elsewhere in the film"}], "unpaired_electrons_tried_in_either_method": [0, 2], "starts": {"HSE06": 3, "r²SCAN": 30}, "largest_force_ev_per_angstrom": 0.014, "relaxed_positions_of_atoms_that_moved_over_0.15_angstrom": {"N5": [4.78, 1.44, 7.71], "N33": [9.46, 1.96, 0.44], "N35": [6.56, 3.07, 6.46], "N38": [7.04, 7.08, 7.61], "N42": [5.54, 4.98, 8.12], "N48": [7.65, 0.19, 9.38], "Si69": [5.02, 2.43, 6.33], "Si70": [6.36, 0.64, 7.96], "Si80": [3.08, 9.33, 9.19], "Si94": [6.91, 10.03, 0.22], "Si103": [7.62, 2.49, 7.68], "Si106": [5.4, 6.88, 8.1], "S112": [5.27, 9.6, 8.83]}}], "notes_on_the_results": {"warnings": ["In Si₃N₄, in both HSE06 and r²SCAN, a longer search lowered a few sites of defects in place of N by 2 eV or more, as the network rebonded about them, so these formation energies are the least settled."]}}